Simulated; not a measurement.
{"formula": "Ga3AlAs4", "space_group": "P-43m", "property": "a dopant's or impurity's charge states, levels and formation energy", "of": {"defect": "Sn on Ga's site"}, "series": ["Guests on Ga's site in Ga3AlAs4 (P-43m)", "Sn on Ga's site in different crystals"], "results": {"r²SCAN": {"method": {"name": "r²SCAN supercell at one k-point, searched from several starting structures in PBEsol, corrected for its size, and set against HSE06's band edges, with the energies of the states that are stable or nearly so from a larger supercell of 96 atoms at four k-points", "program": "VASP 6.6.1 for the supercells and the alignment of the band edges, and our DFT code for the host's permittivities, gap in HSE06 and competing phases, with our own scripts for the search, the relaxations and the size correction", "known_error": "As it's run here, 16 levels of single donors were 0.12 eV from measured ones on average, or 39% of their mean depth. It gave no value for 4 more, which may be the harder ones. The tests of the method as it's run here weren't blind: the calculation, and our rules for which values count, were refined after results on those cases had been seen, though nothing was fitted to them. With earlier builds and no larger supercell, a blind test missed our pass mark on 20 donors, whose depths were 0.15 eV from measured ones on average (75% of the mean depth). Formation energies were checked only for 8 interstitial 3d metals in Si, and were 0.43 eV (16%) from measured ones on average, and mostly too low.", "formation_energies": "They are VASP's, all shifted by under 0.01 eV, which is our DFT code's difference from it on single points at a charge of +1, each with its own elements. That is because VASP's PAW files here are lighter."}, "values": {"host_band_gap_in_HSE06_eV": 1.67, "stable_charges": [1, 0], "transition_levels": [{"charges": "+1/0", "rests_on": "a hydrogen-like model with r²SCAN's band mass", "above_valence_band_eV": 1.66, "below_conduction_band_eV": 0.01, "kind": "shallow donor"}], "formation_energy_with_fermi_level_at_valence_band_top_eV": {"+1": -0.54, "0": 1.13, "-1": 3.29}, "formation_energy_with_fermi_level_in_mid_gap_eV": 0.3, "growth_for_these_energies": {"favours_the_defect": "most", "chemical_potentials_from_elements_at_0_K_eV": {"Sn": 0.0, "Ga": -0.75}, "in_equilibrium_with": ["solid SnAs (structure by analogy)", "solid GaAs from the Materials Project"]}}, "bader_charges": {"method": "Bader's partition of r²SCAN's density in our DFT code, on VASP's structures and spins, in units of e. They are usually much smaller than formal charges.", "by_the_cell's_charge": {"+1": {"guest": 0.86, "atom_that_it_replaces": 0.77, "nearest_neighbours": [{"element": "As", "count": 4, "mean_charge": -1.04, "in_the_perfect_crystal": -1.1}]}}}, "second_code": {"method": "Our DFT code repeated the stable states in r²SCAN as single points on VASP's structures and spins, with its own PAW files and its own energies of the elements. It then searched each for a lower electronic state, with the spin free and the atoms held. The structures, the band edges, any change in a larger supercell and any hydrogen-like estimate are taken from the first calculation, so those aren't checked.", "formation_energy_from_the_elements_in_mid_gap": {"VASP_eV": 1.05, "dft_eV": 1.05, "difference_as_percent": 0.0}, "search_by_charge": {"+1": "It found no state more than 0.05 eV lower."}}}, "HSE06": {"method": {"name": "HSE06 supercell at one k-point, with the atoms relaxed from where r²SCAN left them after a search in PBEsol, and corrected for its size, with r²SCAN's changes of energy in a larger supercell of 96 atoms at four k-points", "program": "Our DFT code, after the semilocal runs in VASP 6.6.1, with our own scripts for the search, the relaxations and the size correction", "known_error": "As it's run here, 19 levels of single donors were 0.10 eV from measured ones on average, or 32% of their mean depth. It gave no value for 1 more, which may be the harder ones. The tests of the method as it's run here weren't blind: the calculation, and our rules for which values count, were refined after results on those cases had been seen, though nothing was fitted to them. With an earlier build of VASP, no larger supercell and the atoms held, a blind test missed our pass mark on 20 donors, whose depths were 0.13 eV from measured ones on average (59% of the mean depth)."}, "values": {"host_band_gap_eV": 1.67, "stable_charges": [1, 0], "transition_levels": [{"charges": "+1/0", "rests_on": "a hydrogen-like model with r²SCAN's band mass", "above_valence_band_eV": 1.67, "below_conduction_band_eV": 0.0, "kind": "shallow donor"}]}}, "DD-RSH-CAM": {"method": {"name": "DD-RSH-CAM supercell at one k-point, with the atoms relaxed from where r²SCAN left them after a search in PBEsol, and corrected for its size, with r²SCAN's changes of energy in a larger supercell of 96 atoms at four k-points", "program": "Our DFT code, after the semilocal runs in VASP 6.6.1, with our own scripts for the search, the relaxations and the size correction", "known_error": "As it's run here, 20 levels of single donors were 0.15 eV from measured ones on average, or 50% of their mean depth, and mostly too deep. The tests of the method as it's run here weren't blind: the calculation, and our rules for which values count, were refined after results on those cases had been seen, though nothing was fitted to them. With an earlier build of VASP, no larger supercell and the atoms held, a blind test missed our pass mark on 17 donors, whose depths were 0.19 eV from measured ones on average (79% of the mean depth)."}, "values": {"host_band_gap_eV": 1.89, "stable_charges": [1, 0], "transition_levels": [{"charges": "+1/0", "above_valence_band_eV": 1.87, "below_conduction_band_eV": 0.02, "doubt": "One of its states may have a widely spread carrier, so it is less sure"}]}}}, "agreement": "The functionals r²SCAN, HSE06 and DD-RSH-CAM agree that this defect can turn positive (a donor level), and that it is stable at a charge of +1 and 0. A level counts here however deep it is, and needn't dope the crystal. The one level that can be compared is (+1/0): r²SCAN, HSE06 and DD-RSH-CAM put it 99%, 100% and 99% of the way up their gaps, and differ by 1% of the gap. In r²SCAN and HSE06 it is taken as shallow, with a hydrogen-like model's depth. These results aren't independent: the hybrids start from r²SCAN's structures and spins, or from each other's, and try no other charge, and r²SCAN takes HSE06's band edges.", "formation_energy_from_the_elements_in_mid_gap": {"about": "The guest comes from its element at 0 K, and any atom that it replaces returns to its own, so no compound limits their chemical potentials. The Fermi level is in the middle of HSE06's gap, and each method has its own lowest charge there. The elements have r²SCAN's structures and magnetic orders in each method, but for weak moments and moves worth under 0.05 eV, and any change that r²SCAN found in a larger supercell is added in each. Unless it's noted otherwise, the r²SCAN and rev-vdW-DF2 values are VASP's, shifted by our DFT code's difference from it on single points in r²SCAN. The HSE06 value comes from the same code and supercells as its levels, with no dispersion forces. The rev-vdW-DF2 value comes from single points in VASP on r²SCAN's structures and spins, at each charge within 0.5 eV of the lowest in r²SCAN. HSE06's and rev-vdW-DF2's formation energies haven't been checked against measurements.", "r²SCAN": {"program": "VASP, shifted towards our DFT code", "charge": 1, "energy_eV": 1.05}, "HSE06": {"program": "our DFT code", "charge": 1, "energy_eV": 1.04, "by_charge_with_fermi_level_at_valence_band_top_eV": {"+1": 0.21}}, "rev-vdW-DF2": {"program": "VASP, shifted towards our DFT code", "charge": 1, "energy_eV": 1.01}, "agreement": {"on_the_sign": "they agree", "spread_eV": 0.04, "spread_as_percent_of_the_mean_size": 4}}, "explaining_quantities": {"about": "These are for the first supercell, and the charges that came out stable, except those whose energy is only an estimate. Each functional relaxes from the last one's structure, and stops once it's predicted to gain under 8 meV more (16 in r²SCAN, after its first step), so distances may be a few hundredths of an Å off its own minimum, or still the last one's. One k-point can split bonds that should be equal, by as much as 6% for a soft centre in a narrow gap, and so a splitting of that size doesn't show a real distortion. A guest's move off its site may be false too. Orbitals are Kohn–Sham ones at the supercell's one k-point, which misses the band edges, and count from that functional's own valence-band top with no correction for the cell's charge, so they aren't transition levels. The nearest atoms needn't all be bonded.", "host_band_edges_on_r²SCAN's_structure_with_the_mean_potentials_aligned": {"r²SCAN": {"valence_band_top_eV": 0.0, "conduction_band_bottom_eV": 1.28}, "HSE06": {"valence_band_top_eV": -0.18, "conduction_band_bottom_eV": 1.49}}, "host_static_permittivity_in_r²SCAN_principal_values": [12.6, 12.6, 12.6], "r²SCAN": {"moments_and_shares": "within VASP's atomic spheres", "nearest_atoms_of_the_replaced_atom_Å": {"As": [2.46, 2.46, 2.46, 2.46]}, "by_charge": {"+1": {"no_atom_moved_in_this_functional": true, "nearest_atoms_Å": {"As": [2.6, 2.6, 2.6, 2.6]}, "guest_off_its_site_Å": 0.0, "largest_move_of_a_host_atom_Å": 0.14, "the_cell's_moment_μB": 0, "highest_filled_orbital": {"eV": -0.71, "percent_on_the_guest": 1}, "lowest_empty_orbital": {"eV": 1.73, "percent_on_the_guest": 18}}}}, "HSE06": {"moments_and_shares": "Hirshfeld's and Voronoi's, in our DFT code", "nearest_atoms_of_the_replaced_atom_Å": {"As": [2.46, 2.46, 2.46, 2.46]}, "by_charge": {"+1": {"no_atom_moved_in_this_functional": true, "nearest_atoms_Å": {"As": [2.6, 2.6, 2.6, 2.6]}, "guest_off_its_site_Å": 0.0, "largest_move_of_a_host_atom_Å": 0.14, "the_cell's_moment_μB": 0, "highest_filled_orbital": {"eV": -0.75, "percent_on_the_guest": 1}, "lowest_empty_orbital": {"eV": 2.09, "percent_on_the_guest": 8}}}}, "DD-RSH-CAM": {"moments_and_shares": "Hirshfeld's and Voronoi's, in our DFT code", "nearest_atoms_of_the_replaced_atom_Å": {"As": [2.46, 2.46, 2.46, 2.46]}, "by_charge": {"+1": {"nearest_atoms_Å": {"As": [2.58, 2.58, 2.58, 2.58]}, "guest_off_its_site_Å": 0.0, "largest_move_of_a_host_atom_Å": 0.13, "the_cell's_moment_μB": 0, "highest_filled_orbital": {"eV": -0.74, "percent_on_the_guest": 1}, "lowest_empty_orbital": {"eV": 2.15, "percent_on_the_guest": 6}}, "0": {"nearest_atoms_Å": {"As": [2.61, 2.61, 2.62, 2.63]}, "guest_off_its_site_Å": 0.02, "largest_move_of_a_host_atom_Å": 0.18, "the_cell's_moment_μB": 1, "moment_on_the_guest_μB": 0.09, "highest_filled_orbital": {"eV": 1.74, "percent_on_the_guest": 8}, "lowest_empty_orbital": {"eV": 2.16, "percent_on_the_guest": 7}}}}}, "structure": {"host": {"relaxed_in": "r²SCAN", "relaxed_by": "our DFT code", "cell": {"a": 5.671}, "sites": [["Ga", "3c", 0, 0.5, 0.5], ["Al", "1a", 0, 0, 0], ["As", "4e", 0.2498, 0.2498, 0.2498]], "starting_structure": "an ordered model of a disordered alloy, made by putting other elements into a structure from the Materials Project or the Crystallography Open Database and relaxing it with the learned potential PET-OMat"}, "defect_in_r²SCAN": {"supercell_vectors_Å": [[-5.671, -5.671, 5.671], [-5.671, 5.671, 5.671], [-5.671, 0.0, -11.342]], "the_16_nearest_atoms_from_the_guest_by_charge_Å": {"+1": [["As", 1.51, -1.5, -1.49], ["As", -1.51, 1.5, -1.5], ["As", 1.5, 1.5, 1.5], ["As", -1.5, -1.5, 1.5], ["Al", -0.03, -2.86, -2.86], ["Al", 0.03, -2.85, 2.87], ["Al", 0.01, 2.87, -2.86], ["Ga", 2.87, 0.03, -2.86], ["Ga", -2.87, -2.87, -0.03], ["Ga", -2.87, 0.03, 2.87], ["Ga", 2.87, -2.87, 0.04], ["Al", -0.02, 2.87, 2.87], ["Ga", -2.88, -0.03, -2.87], ["Ga", 2.88, 2.87, -0.02], ["Ga", -2.88, 2.87, 0.03], ["Ga", 2.87, -0.03, 2.87]]}}}, "notes": {"on all the methods": ["Charges from +1 to −1 were calculated, in a supercell of 48 atoms whose images lie 9.8 Å apart. There, at one mean-value k-point, away from Γ, VASP relaxed 33 defect structures with PBEsol, and then, with r²SCAN, the best at each charge that the defect held. A relaxation stops, often at its first step in the second functional, once it is predicted to gain under 4 meV more in the first or 8 meV in the second (16 after its first step), and that gain is counted. One that runs out of steps may have up to 50 meV left. The size correction (after Kumagai and Oba) uses a static permittivity of 12.6. Of the structures in PBEsol, 20 began from random distortions, at charges of +1, 0 and −1. Where PBEsol left other forms near the best there, the lowest few were relaxed in r²SCAN too. Last, two in PBEsol began from the best structure of a nearby charge. That stage found no clearly lower state that is counted.", "Only the nearest neighbours are listed, so longer bonds may be left out.", "Every value leaves out spin–orbit coupling, which in r²SCAN narrows the host's gap by 0.10 eV (8%).", "The host was relaxed with its symmetry kept. On a coarser k-mesh that both codes took, VASP's gap with the supercell's PAW files differs from our DFT code's in HSE06 by −0.017 eV (−1.0%), and in DD-RSH-CAM by −0.084 eV (−4.5%). The conduction-band bottom is set by our DFT code's gap, so depths below it from VASP's cells would change by as much against VASP's own.", "DD-RSH-CAM's share of exact exchange comes from the electronic permittivity in r²SCAN, and wasn't made self-consistent. Fitted to the screening in the random-phase approximation on r²SCAN's bands, its inverse range is 1.20 Å⁻¹.", "The search can still miss a lower structure. In 91 settled defects of a random sample, twelve further random starting structures at each charge that they held lowered the least energy at some Fermi level by over 0.1 eV in 11, in r²SCAN's first supercell. The median of those falls was 0.4 eV (17% of the gap), and the largest 1.9 eV. Counting unstable charges too, 27 of 424 states fell by over 0.1 eV. This record's values include no such further random structures.", "To scale any error here, 0.1 eV is 6% of this crystal's gap in HSE06. The tests and other runs of ours that the methods' notes cite mostly used earlier builds of the programs."], "on r²SCAN": ["Aligned by the mean electrostatic potential, HSE06's valence-band top lies 0.18 eV below r²SCAN's, and its conduction-band bottom 0.21 eV above r²SCAN's, whose gap is 1.28 eV with the supercell's settings. Unless it is said below, a deep level stays put while those edges move, so its depth changes by that edge's shift.", "With r²SCAN, VASP also relaxed the states that are stable or nearly so in a larger supercell, of 96 atoms whose images lie 13.9 Å apart, and corrected them likewise. That changed their energies by −0.01 eV at +1 and +0.01 eV at 0. In that cell they and the perfect crystal were last relaxed with four k-points in place of one, which by itself changed their energies by up to 0.01 eV, except that a state with a trapped or a widely spread carrier kept one, and takes that change from a state without it. The results include those changes, while the structures are the first cell's. Any other charge takes the change of the nearest one that was repeated. Counting from the valence-band top, the first cell alone gave (+1/0) shallow, under 0.01 eV from the conduction-band bottom by a hydrogen-like model.", "The level (+1/0) is shallow: no deeper state of its electron was found by a search that began in PBEsol, and a hydrogen-like model with a calculated band mass of 0.099 free-electron masses binds it by under 0.01 eV. No negative state was found to be stable in the gap (though the crossing (+1/−1) lies only 0.24 eV inside the conduction band).", "At a charge of +1, it has 4 As at 2.60 Å, where Ga had 4 As at 2.46 Å.", "At a charge of −1 it or the atoms near it can rearrange, but the best such structure that was found misses being stable by 0.49 eV where it comes nearest: it has 4 As at 2.64 to 3.12 Å, where Ga had 4 As at 2.46 Å, and lies 0.9 Å off the site.", "These energies put the crystal 3 meV per atom above its competing phases of other formulas, which is within the functional's error, so it is taken as level with them, which narrows the chemical potentials' range or fixes them.", "With the Fermi level less than 0.54 eV above the valence-band top its energy is below zero, so it would form until it had pushed the Fermi level back.", "The chemical potentials rest on energies at 0 K in r²SCAN, by our DFT code, of the elements, the host and any competing phases, each relaxed within its symmetry and searched for lower magnetic states in small cells. Those phases were picked from lists of known and predicted crystals by earlier calculations and learned potentials' estimates, so one may have been missed. Unmeasured cells that seem to be only the host with a little of the guest weren't counted.", "The formation energy depends only on the difference between the two chemical potentials, and other pairs may give the same."], "on HSE06": ["Our DFT code then relaxed the perfect cell and three of the defect's structures in HSE06, on the same lattice. The perfect cell's atoms hardly moved. The valence-band top and the gap of 1.67 eV are HSE06's by our DFT code for the crystal's own cell, whose atoms were relaxed likewise, but on a k-mesh and with its symmetry kept. That hardly changed the gap.", "At each structure's end our DFT code searched for a lower electronic state, with the net spin free. The atoms were held in that search, so it can miss a state that is lower only once they have moved. For the states that count it found none more than 0.03 eV lower.", "With r²SCAN, VASP also relaxed the states that are stable or nearly so in a larger supercell, of 96 atoms whose images lie 13.9 Å apart, and corrected them likewise. That changed their energies by −0.01 eV at +1 and +0.01 eV at 0. In that cell they and the perfect crystal were last relaxed with four k-points in place of one, which by itself changed their energies by up to 0.01 eV, except that a state with a trapped or a widely spread carrier kept one, and takes that change from a state without it. HSE06 wasn't run in that cell, and its energies at those charges are given the same changes. Any other charge takes the change of the nearest one that was repeated.", "As the Fermi level rises through the gap, the defect's charge goes from +1 to 0. (+1/0) is shallow: no deeper state of its electron was found, and a hydrogen-like model with a calculated band mass of 0.099 free-electron masses binds it by under 0.01 eV. No negative state was found to be stable in the gap (though the crossing (+1/−1) lies only 0.29 eV inside the conduction band).", "Counting from the valence-band top, the study from r²SCAN's energies, in the same gap, has (+1/0) shallow, under 0.01 eV from the conduction-band bottom by a hydrogen-like model.", "At a charge of +1, it has 4 As at 2.60 Å, where Ga had 4 As at 2.46 Å.", "At a charge of −1 it can rearrange, but the best such structure that was found misses being stable by 0.58 eV where it comes nearest: it has 4 As at 2.64 to 3.09 Å, where Ga had 4 As at 2.46 Å, and lies 1.0 Å off the site.", "The defect's own relaxation in HSE06 gained 0.00 eV at +1, 0.00 eV at 0 and 0.01 eV at −1.", "A shallow level's depth isn't the hybrid's own, since the model takes the mass and permittivity that the study in r²SCAN used."], "on DD-RSH-CAM": ["Our DFT code then relaxed the perfect cell and three of the defect's structures in DD-RSH-CAM, on the same lattice. The perfect cell's atoms moved by up to 0.01 Å, which gained 0.01 eV, and the defect's structures were given the same moves beforehand. The valence-band top and the gap of 1.89 eV are DD-RSH-CAM's by our DFT code for the crystal's own cell, whose atoms were relaxed likewise, but on a k-mesh and with its symmetry kept. That widened the gap by 0.01 eV. DD-RSH-CAM's share of exact exchange falls from 100% at short range to 9% at long range, which is the inverse of the crystal's electronic permittivity, and is half way between at 0.4 Å.", "A carrier is widely spread in the hybrid. Such an electron's level is less sure.", "At each structure's end our DFT code searched for a lower electronic state, with the net spin free. The atoms were held in that search, so it can miss a state that is lower only once they have moved. For the states that count it found none more than 0.03 eV lower.", "With r²SCAN, VASP also relaxed the states that are stable or nearly so in a larger supercell, of 96 atoms whose images lie 13.9 Å apart, and corrected them likewise. That changed their energies by −0.01 eV at +1 and +0.01 eV at 0. In that cell they and the perfect crystal were last relaxed with four k-points in place of one, which by itself changed their energies by up to 0.01 eV, except that a state with a trapped or a widely spread carrier kept one, and takes that change from a state without it. DD-RSH-CAM wasn't run in that cell, and its energies at those charges are given the same changes. Any other charge takes the change of the nearest one that was repeated.", "As the Fermi level rises through the gap, the defect's charge goes from +1 to 0. (+1/0) lies 1.87 eV above the valence-band top and 0.02 eV below the conduction-band bottom. No negative state was found to be stable in the gap (though the crossing (0/−1) lies only 0.20 eV inside the conduction band).", "Counting from the valence-band top, the study from r²SCAN's energies, in HSE06's gap of 1.7 eV, has (+1/0) shallow, under 0.01 eV from the conduction-band bottom by a hydrogen-like model.", "At a charge of +1, it has 4 As at 2.58 Å, where Ga had 4 As at 2.46 Å. At a charge of 0, with one unpaired electron, it has 4 As at 2.62 Å, where Ga had 4 As at 2.46 Å.", "At a charge of −1 it can rearrange, but the best such structure that was found misses being stable by 0.20 eV where it comes nearest: it has 4 As at 2.63 to 3.10 Å, where Ga had 4 As at 2.46 Å, and lies 1.0 Å off the site.", "The defect's own relaxation in DD-RSH-CAM gained 0.00 eV at +1, 0.02 eV at 0 and 0.02 eV at −1. At a charge of 0 a carrier has a wide orbital, which in so small a cell gains up to 0.17 eV too much by exchange with itself, so it may be bound that much less."]}, "run_times": ["HSE06 single point, with a search for lower states, in our DFT code (48 atoms): 113 s on 8 vCPUs (AMD EPYC).", "HSE06 relaxation, with a search for lower states, in our DFT code, 4 runs (48 atoms): 70 to 526 s each on 8 vCPUs (AMD EPYC, Intel Xeon).", "HSE06 band edges of the host in our DFT code (8 atoms): 5 s on 16 vCPUs (AMD EPYC).", "HSE06 relaxation of the host's own cell in our DFT code (8 atoms): 14 s on 8 vCPUs (AMD EPYC).", "HSE06 band edges of the host in our DFT code (8 atoms): 12 s on 8 vCPUs (AMD EPYC).", "DD-RSH-CAM single point, with a search for lower states, in our DFT code (48 atoms): 141 s on 8 vCPUs (AMD EPYC).", "DD-RSH-CAM relaxation, with a search for lower states, in our DFT code, 4 runs (48 atoms): 105 to 412 s each on 8 vCPUs (AMD EPYC).", "DD-RSH-CAM band edges of the host in our DFT code (8 atoms): 8 s on 16 vCPUs (AMD EPYC).", "DD-RSH-CAM relaxation of the host's own cell in our DFT code (8 atoms): 29 s on 8 vCPUs (Intel Xeon).", "DD-RSH-CAM band edges of the host in our DFT code (8 atoms): 76 s on 8 vCPUs (Intel Xeon).", "HSE06 single point of a reference in our DFT code, 2 runs (2 to 4 atoms): 12 to 23 s each on 8 vCPUs (AMD EPYC).", "r²SCAN single point, with a search for lower states, in our DFT code, 2 runs (48 atoms): 27 to 29 s each on 8 vCPUs (AMD EPYC).", "r²SCAN single point of a reference in our DFT code, 2 runs (2 to 4 atoms): 3 to 4 s each on 8 vCPUs (AMD EPYC)."]}